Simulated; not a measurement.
{"fragment": "CH3CH2CH", "formula": "C3H6", "face": "θ-CuAl₂(101)", "about": "Part of a network of reactions for the thermal atomic layer deposition of CuAl2 on itself. The slab was cut from the crystal at rev-vdW-DF2's lattice (a = 6.044, c = 4.870 Å), and is 6.3 Å thick, with its lowest 42% of atoms held and Al and Cu outermost. In rev-vdW-DF2 its surface energy is 20% above that of the lowest face that was tried, (001), at chemical potentials midway between those of the film's equilibria with its two neighbouring solids. In rev-vdW-DF2's tests of this slab with Cl, CO and an adatom, a finer k-mesh than the energies' moved an energy of adsorption by up to 0.03 eV (2.5%), a wider cell (where the site was the same) by 0.01 eV (1.1%), and more held layers by 0.11 eV (10.4%), where the percentages are of those energies' mean size. By rev-vdW-DF2's static energies this ending would take up more Al even at the film's Al-poor limit, so a lone fragment here binds to a face that would probably be partly covered. The film is taken to be this form of the crystal, though it may grow in another, or be amorphous.", "method": "Plane-wave PAW DFT. rev-vdW-DF2 made the structures and vibrations, from starts that learned potentials proposed, and r²SCAN+rVV10, optB88-vdW and RPBE are single points on those structures. optB88-vdW is close kin to rev-vdW-DF2, so their agreement shows little, and RPBE has no dispersion, so it binds large fragments too weakly. A star marks what is adsorbed. Each fragment is alone in its cell on a clean face, where a film that grows is crowded and rough. Energies are electronic, with no zero-point energy unless they say so. The slab is Al48Cu24, with its lowest 30 atoms held, in a cell of 1.41 nm² by 25 Å, with a dipole correction. Its k-mesh is 2×2 shifted for structures and 3×3 shifted for energies, which are extrapolated from a Gaussian smearing of 0.2 eV. Each energy had a search for lower electronic states. rev-vdW-DF2's also tested for a magnet, and the other methods have spin only where it found one. Free molecules and solids were relaxed in rev-vdW-DF2 too, in cells and meshes of their own, and each method has one cutoff for them and the slab. Atoms count as bonded within 1.22 times the sum of their covalent radii plus 0.1 Å, and hollows of different stacking aren't told apart. Wavenumbers are with the slab held still, so by the reduced mass the stretch of a bond to one of its atoms is too low, by up to about half where that atom is much the lighter.", "search": "The learned potential PET-MAD relaxed 112 starts, which were made by docking it at random sites. It then tried 64 changes to the lowest. Another learned potential relaxed 144 more starts. DFT relaxed 5 of the proposed structures.", "known_errors": ["Against 9 binding energies of H, O and small molecules on Ru, Rh and Ir, derived from measurements, the mean absolute error was 0.33 eV (29% of the mean size) in rev-vdW-DF2, 0.49 (43%) in r²SCAN+rVV10, 0.33 (29%) in optB88-vdW and 0.29 (25%) in RPBE. In rev-vdW-DF2, all of them were too strong. RPBE's error is mostly that of NH₃ and two alkanes, which it binds too weakly or not at all. In rev-vdW-DF2, 7 differences between them of over 0.2 eV (0.61 on average) were 25% off, and 100% had the right sign. So rev-vdW-DF2 missed our pass mark (0.2 eV and 25%, with differences under 50% off and 85% right in sign). Trends between faces are barely tested. No measured case had a halogen, a precursor or a large ligand, or was on Mo or a compound.", "A random 75 early fragments were searched again, about three times as hard and from another seed. In rev-vdW-DF2 that found a state over 0.1 eV lower (3% of a mean formation energy) in 6 of them, by at most 0.8 eV. The larger ones among them had had about 50 to 65 starts on PET-MAD, where later ones have 112."], "first_starts_that_became_something_else_on_PET-MAD": {"CH3CHCH2*": 1}, "formation_energy_eV": {"reaction": "3 CH4(g) → CH3CH2CH* + 3 H2(g)", "rev-vdW-DF2": 2.29, "r²SCAN+rVV10": 2.46, "optB88-vdW": 2.24, "RPBE": 3.17, "range": "0.93 eV, 37% of their mean size (0.22 eV without RPBE)", "signs": "agree"}, "in_rev-vdW-DF2": {"bonded": "C to 2 Al and 1 Cu", "bonds_to_the_slab_Å": {"C1–Al(s)": [2.04, 2.25], "C1–Cu(s)": [2.08]}, "own_bonds_Å": {"C1–H2": 1.12, "C1–C3": 1.53, "C3–H4": 1.11, "C3–H5": 1.1, "C3–C6": 1.53, "C6–H7": 1.1, "C6–H8": 1.1, "C6–H9": 1.1}, "bader_charge_e": -1.16, "bader_charges_e": {"C1": -1.18, "H2": -0.02, "C3": 0.07, "H4": -0.01, "H5": -0.01, "C6": 0.02, "H7": -0.0, "H8": -0.01, "H9": -0.02}, "work_function_eV": {"clean": 4.6, "with_it": 4.39}, "d_band_centre_of_the_bonded_atoms_when_clean_eV": -3.3, "largest_move_of_a_slab_atom_Å": 0.28, "wavenumbers_cm-1": "54 73 121 219 228 267 381 527 683 760 883 982 1033 1044 1180 1248 1295 1355 1424 1440 1443 2746 2897 2920 2946 2981 3004", "poses_and_their_eV_above_it_on_the_structures_mesh": [["C to 2 Al and 1 Cu", 0.0], ["C to 2 Al and 1 Cu", 0.1]], "structure_Å": "C1 0.00 0.00 1.04; H2 0.37 1.06 0.98; C3 0.05 -0.45 2.50; H4 -0.56 0.23 3.12; H5 -0.41 -1.45 2.60; C6 1.48 -0.50 3.06; H7 1.48 -0.83 4.12; H8 1.95 0.49 3.01; H9 2.10 -1.20 2.49; Al(s) 1.69 0.04 -0.44; Cu(s) -0.18 -1.59 -0.28; Al(s) -1.64 0.55 -0.03"}, "run_times": ["a search for a fragment's poses with the learned potential PET-MAD (81 atoms): 558 s on 16 vCPUs (Intel Xeon).", "relaxations with a learned potential, and not DFT (81 atoms): 26 s on one shared H100.", "rev-vdW-DF2 relaxation of a slab, 6 runs (72 to 81 atoms): 53 to 360 s each on 16 vCPUs (AMD EPYC, Intel Xeon).", "rev-vdW-DF2 single point on a slab, with a search for lower electronic states, 3 runs (72 to 81 atoms): 18 to 295 s each on 16 vCPUs (AMD EPYC, Intel Xeon).", "r²SCAN+rVV10 single point on a slab, with a search for lower electronic states, 2 runs (72 to 81 atoms): 148 to 322 s each on 16 vCPUs (AMD EPYC, Intel Xeon).", "optB88-vdW single point on a slab, with a search for lower electronic states, 2 runs (72 to 81 atoms): 32 to 98 s each on 16 vCPUs (Intel Xeon).", "RPBE single point on a slab, with a search for lower electronic states, 2 runs (72 to 81 atoms): 27 to 30 s each on 16 vCPUs (AMD EPYC).", "rev-vdW-DF2 force constants of an adsorbate by finite differences in the DFT code, 2 runs (81 atoms): 312 to 505 s each on 16 vCPUs (AMD EPYC, Intel Xeon)."]}